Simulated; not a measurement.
{"formula": "Nb2Se", "space_group": "C2/m", "property": "optical response and colour of a metal", "method": {"name": "r²SCAN", "program": "dft", "known_error": "In our tests on 21 metals, its reflectance near 633 nm missed the measured one by 4 percentage points in the median, but by 19 to 28 in copper, TiN and AuAl₂, and in an earlier test by 38 in VN."}, "notes": ["The spectrum is that of independent particles, without local fields or spin–orbit coupling. The free electrons' damping isn't calculated, but taken as 0.1 eV. The transitions between bands are smeared by 0.1 eV, and their lifetimes, which would smooth peaks and dips, are left out.", "A reflectance is a flat surface's at normal incidence, and the colour is that of its mirror reflection in daylight. They and ε are means over polarisations. The film is free-standing and has that mean ε, and the sunlight is AM1.5G. The sphere is far smaller than the wavelength, and a value for a range is a mean over photon energy.", "The lowest plasmon is taken as the first energy at which ε₁ rises through zero with an ε₂ under 2, or under 5 if that zero is sharp. The strongest peak of energy loss can lie far higher. Over 8 eV ε₁ often grazes zero, so the plasmon can be many eV wide, and another zero could have counted. Its energy hasn't been tested against measurement."], "values": {"unscreened_plasma_energy_of_free_electrons_eV": 2.45, "least_unscreened_plasma_energy_over_polarisations_eV": 2.14, "polarisation_of_plasmon_and_onset": "in the direction in which the crystal conducts best", "lowest_plasmon_eV": 21.85, "interband_onset_eV": null, "reflectance_percent": {"450 nm": 49, "550 nm": 53, "633 nm": 53, "650 nm": 54}, "permittivity_at_633_nm": {"ε1": 2.4, "ε2": 22}, "interband_ε2": {"0.5 eV": 81, "0.75 eV": 52, "1 eV": 40, "1.25 eV": 33, "1.5 eV": 28, "2 eV": 21, "3 eV": 16, "5 eV": 11}, "colour_CIELAB": {"L*": 77, "a*": 0, "b*": 3, "C*": 3}, "sunlight_absorbed_by_an_opaque_piece_percent": 43, "daylight_through_a_10_nm_film_percent": 22, "width_of_hyperbolic_range_eV": 0.0, "absorption_of_a_small_sphere_in_water_um2_per_um3": {"400 to 700 nm": 13, "700 to 1350 nm": 4.7}, "mean_interband_ε2_from_800_to_2500_nm": 44}, "structure": {"cell": {"a": 14.044, "b": 3.434, "c": 9.349, "beta": 92.41}, "sites": [["Nb", "4i", 0.0849, 0, 0.3979], ["Nb", "4i", 0.2173, 0, 0.1222], ["Nb", "4i", 0.2564, 0, 0.623], ["Nb", "4i", 0.414, 0, 0.3545], ["Se", "4i", 0.14, 0, 0.8596], ["Se", "4i", 0.4235, 0, 0.8146]], "relaxed_in": "r²SCAN", "starting_structure": "a measured one from the Crystallography Open Database"}, "ground_state": {"method": "r²SCAN", "program": "dft", "energy_above_hull_meV_per_atom": 0, "magnetic_order": "none"}, "notes_on_the_results": {"notes": ["The free electrons' plasma energy is 2.45 eV (2.7 along b, 2.4 along a and 2.1 perpendicular to the ab plane). The plasmon is given for light polarised in the direction in which the crystal conducts best. That polarisation's ε₁ first rises through zero at 0.88 eV, but with an ε₂ of 48 that is too damped to count as a plasmon. The lowest zero that is sharp, or has little loss, is the plasmon at 21.85 eV.", "For light polarised in the direction in which the crystal conducts best, the ε₂ of the transitions between bands is already over 1 at 0.3 eV, the lowest energy that is looked at, so no onset is given. A clear window, in which it stays under 1 just above the plasmon, is looked for only where the plasmon lies under 5 eV.", "At 633 nm, depending on the polarisation, the reflectance runs from 50 to 55%, a contrast of 4 points by the unrounded values.", "The absorption of a small sphere of it in water has no strong, clear peak between 0.5 and 5 eV, but rises to 49 μm² per μm³ by 5 eV. The sphere's plasmon needs ε₁ near −3.5 and a small ε₂.", "From 0.3 eV, the lowest energy that is looked at, to 1.87 eV, ε₁ is negative for one polarisation and positive for another, and that is the widest of several such stretches. But to count as hyperbolic it has to be larger in size than ε₂ in both, and no such range is 0.05 eV wide. Within that stretch it comes nearest at 0.88 eV, where ε is −9.4 + 43i along a and 6.3 + 42i perpendicular to the ab plane."]}, "run_times": {"this_property": ["r²SCAN single point with independent-particle optics (12 atoms, 270 k-points, 106 empty bands): 43 min on 16 vCPUs (AMD EPYC)."]}}